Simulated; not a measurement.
{"formula": "NiCoMnSe3", "space_group": "P2_1/m", "property": "one free layer's structure and bands, and the energy to peel it off the crystal", "method": {"name": "r²SCAN+rVV10", "program": "dft", "known_error": "Layers with moments or a Hubbard U are all but untested against measurement, and in our tests of r²SCAN+rVV10 on others its exfoliation energies lay within the wide scatter of measurements for three crystals and 35% under the one measurement for a fourth, and of gapless layers only graphene has been compared, whose work function it put 0.3 eV too low."}, "notes": ["The layer's values leave out spin–orbit coupling.", "The free layer keeps the order of spins that it has within the crystal, though the crystal as a whole is antiferromagnetic, and no other was tried.", "r²SCAN can give a metal moments that the real one lacks, so the layer's may be false, and so may the bands that it has with them.", "The shortest contact between the crystal's layers is Se–Se.", "The layer was relaxed with about 14 Å of vacuum between its images, keeping its symmetry, and wasn't tested for distortions or unstable vibrations. Its cell is converged to about 0.3% by its stress, with any steps made between relaxations in fixed cells.", "The space group and the ground state are the bulk crystal's, as are the sizes of the errors in the later notes, though their warnings about the method hold for the layer too.", "The remaining notes are on the crystal's structure and ground state.", "Without a U, r²SCAN+rVV10 can turn an insulating sulfide or selenide with moments into a metal, as r²SCAN did GaV₄S₈ in our tests, though most such metals had no gap in HSE06 either.", "r²SCAN+rVV10 can give a metal moments that are too large, or that the real one lacks, and can choose the wrong order."], "values": {"exfoliation_energy_meV_per_Å2": 23.2, "exfoliation_energy_meV_per_atom": 73, "layer_band_gap_eV": 0.0, "layer_states_at_fermi_level_per_eV_per_atom": 0.34, "layer_work_function_eV": 5.12, "layer_magnetic_order": "ferrimagnetic", "layer_net_moment_μB_per_formula_unit": 0.38, "layer_thickness_between_outermost_nuclei_Å": 3.28, "layer_strain_when_freed_percent": {"least": -0.2, "greatest": 0.4}, "layer_spacing_in_the_crystal_Å": 6.06, "shortest_contact_between_layers_Å": 3.56}, "structure": {"free_layer": {"layer_group_in_its_standard_setting": "p2_1/m11", "cell": {"a": 3.581, "b": 10.547, "gamma": 90.0}, "columns": ["element", "x", "y", "height_Å", "moment_within_its_sphere_μB"], "atoms": [["Ni", 0.75, 0.9606, -0.778, 0.79], ["Ni", 0.25, 0.0394, 0.778, 0.79], ["Co", 0.75, 0.5873, -0.077, 1.98], ["Co", 0.25, 0.4127, 0.077, 1.98], ["Mn", 0.75, 0.2084, -0.166, -3.68], ["Mn", 0.25, 0.7916, 0.166, -3.68], ["Se", 0.25, 0.0819, -1.642, 0.14], ["Se", 0.75, 0.7531, -1.605, 0.14], ["Se", 0.75, 0.4056, -1.477, 0.14], ["Se", 0.25, 0.5944, 1.477, 0.14], ["Se", 0.25, 0.2469, 1.605, 0.14], ["Se", 0.75, 0.9181, 1.642, 0.14]], "relaxed_in": "r²SCAN+rVV10"}, "bulk_crystal": {"cell": {"a": 6.816, "b": 3.59, "c": 9.54, "beta": 102.09}, "sites": [["Ni", "2e", 0.0511, 0.25, 0.4222], ["Co", "2e", 0.596, 0.25, 0.0841], ["Mn", "2e", 0.2249, 0.25, 0.7018], ["Se", "2e", 0.5762, 0.25, 0.8335], ["Se", "2e", 0.7292, 0.25, 0.4985], ["Se", "2e", 0.941, 0.25, 0.1723]], "relaxed_in": "r²SCAN+rVV10", "starting_structure": "a calculated one from the Open Quantum Materials Database"}}, "ground_state": {"method": "r²SCAN+rVV10", "program": "dft", "energy_above_hull_meV_per_atom": 109, "magnetic_order": "antiferromagnetic"}, "run_times": {"this_property": ["r²SCAN+rVV10 single point, 7 runs (spin-polarised): from 31 s (12 atoms, 96 k-points, cell with vacuum) to 8.5 min (24 atoms, 576 k-points) on 16 vCPUs (AMD EPYC), summing to 36 min.", "r²SCAN+rVV10 single point, 5 runs (24 atoms, 576 k-points, spin-polarised): 6.1 to 7.0 min each on 32 vCPUs (AMD EPYC), summing to 33 min.", "r²SCAN+rVV10 relaxation in a fixed cell, 4 runs (12 atoms, 96 k-points, spin-polarised, cell with vacuum): from 43 s (4 steps) to 53 s (6 steps) on 16 vCPUs (AMD EPYC), summing to 3.1 min.", "r²SCAN+rVV10 single point with band energies (12 atoms, 96 k-points, bands at 132 k-points, spin-polarised, cell with vacuum): 88 s on 16 vCPUs (AMD EPYC).", "Together these used 28 vCPU-hours."]}}